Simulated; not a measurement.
{"formula": "Sc8CP3Se3", "space_group": "R-3m", "property": "relaxed structure and formation energy", "method": {"name": "r²SCAN", "program": "dft", "known_error": "On compounds other than oxides and halides in our tests, it missed measured formation enthalpies by 0.06 eV per atom and volumes by 1.6% on average. Its competing phases and elements may have used any of our builds. Put on one zero, their energies agreed within 0.13 meV per atom in nine of ten, but about one magnetic run in fifty ended in another state."}, "notes": ["A learned potential took the relaxation's first steps, and DFT finished it. No distortion of lower symmetry was looked for, except any that an order of spins or orbitals brings, so the crystal may be unstable against one.", "The hull is built from a list of measured and predicted phases of these elements, in the same method. Most of those were relaxed by a learned potential and then loosely by DFT, which in a few left the potential's cell as it was.", "In our tests the cohesive energies of 22 transition metals missed by 0.4 eV per atom on average, and a compound carries its elements' errors in proportion.", "The states at the Fermi level are averaged over about 0.1 eV.", "A label such as Sc1 counts that element's sites, in the structure's order.", "Our list of phases has no other structure of this formula, so none was compared."], "structure": {"cell": {"a": 7.449, "c": 18.734}, "sites": [["Sc", "6c", 0, 0, 0.2587], ["Sc", "18h", 0.1506, 0.8494, 0.0695], ["C", "3a", 0, 0, 0], ["P", "9e", 0.5, 0, 0], ["Se", "9d", 0.5, 0, 0.5]], "relaxed_in": "r²SCAN", "before_relaxation": {"source": "a calculated one from the Alexandria database", "space_group": "R-3m", "cell": {"a": 7.469, "c": 18.817}, "sites": [["Sc", "6c", 0, 0, 0.259], ["Sc", "18h", 0.1498, 0.8502, 0.069], ["C", "3a", 0, 0, 0], ["P", "9e", 0.5, 0, 0], ["Se", "9d", 0.5, 0, 0.5]]}}, "values": {"formation_energy_eV_per_atom": -1.553, "energy_above_hull_meV_per_atom": 53, "cohesive_energy_eV_per_atom": 5.39, "band_gap_eV": 0.0, "states_at_fermi_level_per_eV_per_atom": 0.58, "unenhanced_sommerfeld_coefficient_mJ_per_K2_per_mol_of_atoms": 1.38, "density_g_per_cm3": 3.88, "volume_Å3_per_atom": 20.01, "magnetic_order": "none", "dimensions_of_bonding": 3, "is_polar": false, "nearest_neighbours_Å": {"Sc–C": 2.34, "Sc–P": 2.56, "Sc–Se": 2.75}, "neighbours": {"Sc1": "3 P at 2.56 Å, 3 Se at 2.76 Å and 3 Sc at 3.58 Å [ScP₃Se₃ octahedron, angles 85 to 93°]", "Sc2": "1 C at 2.34 Å, 2 P at 2.61 Å, 2 Se at 2.75 Å and 5 Sc (2 at 3.25, 2 at 3.37 and 1 at 3.58 Å) [ScCP₂Se₂ square pyramid]", "C": "6 Sc at 2.34 Å", "P": "6 Sc (2 at 2.56 and 4 at 2.61 Å)", "Se": "6 Sc (4 at 2.75 and 2 at 2.76 Å)"}, "lowest_mixture_of_other_formulas": [{"formula": "Sc2PSe", "space_group": "P6_3/mmc", "share_of_atoms": 0.667, "formation_energy_eV_per_atom": -1.861, "structure_is_by_analogy": true}, {"formula": "Sc6C3Se2", "space_group": "C2/m", "share_of_atoms": 0.183, "formation_energy_eV_per_atom": -1.18, "structure_is_from": "Alexandria"}, {"formula": "Sc6CP2", "space_group": "P2_1/c", "share_of_atoms": 0.15, "formation_energy_eV_per_atom": -0.99, "structure_is_from": "Alexandria"}], "energy_above_that_mixture_meV_per_atom": 53}, "notes_on_the_results": {"notes": ["Through its 3 P and 3 Se, Sc1 shares edges with 12 Sc, and corners with 6 Sc (Sc–P/Se–Sc 180°). Through its 1 C, 2 P and 2 Se, Sc2 shares edges with 8 Sc, and corners with 9 Sc (Sc–P/Se/C–Sc 103 to 180°).", "The formation energy is relative to hcp Sc (ferromagnetic in r²SCAN, unlike the real metal; the moments lower that metal by about 40 meV per Sc atom), graphite, black P (measured enthalpies usually start from red P or else from white P, which lies higher) and trigonal Se.", "No lower state came from starting with parallel or opposed spins."]}, "run_times": {"relaxation_and_ground_state": ["The learned potential PET-MAD, first guess at the structure, which DFT may not use (15 atoms): 14 s on 4 vCPUs (AMD EPYC).", "r²SCAN single point, 7 runs (15 atoms): from 7 s (5×5×5 k-mesh, light settings) to 42 s (5×5×5 k-mesh, spin-polarised, light settings) on 4 vCPUs (AMD EPYC), summing to 1.9 min.", "r²SCAN single point, 5 runs: from 6 s (15 atoms, 7×7×7 k-mesh) to 41 s (15 atoms, 5×5×5 k-mesh, spin-polarised, light settings) on 16 vCPUs, summing to 1.7 min.", "r²SCAN relaxation (15 atoms, 5×5×5 k-mesh, 5 steps): 16 s on 16 vCPUs (Intel Xeon).", "r²SCAN single point with band energies (15 atoms, 196 k-points, bands at 101 k-points): 40 s on 16 vCPUs (Intel Xeon).", "Together these used 51 vCPU-minutes."]}}